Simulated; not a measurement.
{"formula": "Ag3SbO4", "space_group": "P4_122", "property": "Raman spectrum", "method": {"name": "harmonic modes at Γ, from force constants, Born charges and Raman tensors by perturbation theory in r²SCAN, with Placzek's formula for a powder's areas at 532 nm and 300 K, off resonance", "program": "The DFT code, with our own scripts for the modes, their symmetries and their areas", "known_error": "In our tests on 40 insulators, half of 110 measured Raman lines were met within 1.4%, and nine in ten within 7%; none of those crystals had an imaginary mode at Γ."}, "notes": ["Strongest means of largest area. Widths aren't calculated, and a narrow line may stand taller.", "A mode whose frequency is imaginary or zero has no Raman strength.", "Only a few kinds of bond are examined in naming a mode's motion, so it may also stretch others.", "Polar modes are given at their transverse frequencies, with only the Raman area that is scattered within about 15 cm⁻¹ of those. Their longitudinal and oblique waves scatter at other frequencies, and are left out of the lines, the total and the shares.", "A negative frequency is an imaginary one.", "Stability away from Γ wasn't calculated.", "The values leave out spin–orbit coupling.", "The remaining notes are on the crystal's structure and ground state.", "r²SCAN puts Cu's and Ag's filled d levels too high, so such a compound's gap is typically 0.8 to 1.5 eV too narrow, and can close."], "caution": "Some of these results are doubtful; see the notes after them.", "structure": {"cell": {"a": 7.15, "c": 8.735}, "sites": [["Ag", "4a", 0, 0.1804, 0], ["Ag", "4a", 0, 0.7374, 0], ["Ag", "4b", 0.5, 0.7992, 0], ["Sb", "4b", 0.5, 0.2791, 0], ["O", "8d", 0.0866, 0.3047, 0.7337], ["O", "8d", 0.3042, 0.4842, 0.9799]], "relaxed_in": "r²SCAN", "starting_structure": "a calculated one from the Materials Project"}, "values": {"lines_allowed_by_symmetry": 57, "strongest_line_cm-1": null, "strongest_line_percent_of_area": null, "strongest_line_efficiency_1e-9_per_cm_per_sr": null, "total_efficiency_1e-9_per_cm_per_sr": null, "lines": [{"frequency_cm-1": -16, "symmetry": "B2", "area_percent_of_strongest": null, "kinetic_energy_and_motion": "Ag 86%"}, {"frequency_cm-1": 6, "symmetry": "E", "area_percent_of_strongest": null, "kinetic_energy_and_motion": "Ag 78%"}, {"frequency_cm-1": 30, "symmetry": "B1", "area_percent_of_strongest": null, "kinetic_energy_and_motion": "Ag 96%"}, {"frequency_cm-1": 30, "symmetry": "E", "area_percent_of_strongest": null, "kinetic_energy_and_motion": "Ag 95%"}, {"frequency_cm-1": 41, "symmetry": "B2", "area_percent_of_strongest": null, "kinetic_energy_and_motion": "Ag 69%, O 18%"}, {"frequency_cm-1": 48, "symmetry": "E", "area_percent_of_strongest": null, "kinetic_energy_and_motion": "Ag 91%"}, {"frequency_cm-1": 49, "symmetry": "B2", "area_percent_of_strongest": null, "kinetic_energy_and_motion": "Ag 97%"}, {"frequency_cm-1": 56, "symmetry": "B1", "area_percent_of_strongest": null, "kinetic_energy_and_motion": "Ag 91%"}, {"frequency_cm-1": 56, "symmetry": "A1", "area_percent_of_strongest": null, "kinetic_energy_and_motion": "Ag 100%"}, {"frequency_cm-1": 60, "symmetry": "E", "area_percent_of_strongest": null, "kinetic_energy_and_motion": "Ag 76%"}, {"frequency_cm-1": 64, "symmetry": "B2", "area_percent_of_strongest": null, "kinetic_energy_and_motion": "Ag 88%"}, {"frequency_cm-1": 66, "symmetry": "E", "area_percent_of_strongest": null, "kinetic_energy_and_motion": "Ag 87%"}, {"frequency_cm-1": 72, "symmetry": "A1", "area_percent_of_strongest": null, "kinetic_energy_and_motion": "Ag 99%"}, {"frequency_cm-1": 75, "symmetry": "E", "area_percent_of_strongest": null, "kinetic_energy_and_motion": "Ag 96%"}, {"frequency_cm-1": 82, "symmetry": "B1", "area_percent_of_strongest": null, "kinetic_energy_and_motion": "Ag 77%, Sb 15%"}, {"frequency_cm-1": 85, "symmetry": "B2", "area_percent_of_strongest": null, "kinetic_energy_and_motion": "Ag 91%"}, {"frequency_cm-1": 88, "symmetry": "A1", "area_percent_of_strongest": null, "kinetic_energy_and_motion": "Ag 85%"}, {"frequency_cm-1": 94, "symmetry": "E", "area_percent_of_strongest": null, "kinetic_energy_and_motion": "Ag 92%"}, {"frequency_cm-1": 107, "symmetry": "E", "area_percent_of_strongest": null, "kinetic_energy_and_motion": "Ag 87%"}, {"frequency_cm-1": 129, "symmetry": "B2", "area_percent_of_strongest": null, "kinetic_energy_and_motion": "Ag 82%"}, {"frequency_cm-1": 140, "symmetry": "E", "area_percent_of_strongest": null, "kinetic_energy_and_motion": "Ag 67%, O 24%"}, {"frequency_cm-1": 141, "symmetry": "B1", "area_percent_of_strongest": null, "kinetic_energy_and_motion": "Sb 43%, Ag 36%, O 21%"}, {"frequency_cm-1": 160, "symmetry": "E", "area_percent_of_strongest": null, "kinetic_energy_and_motion": "Sb 66%, O 28%"}, {"frequency_cm-1": 169, "symmetry": "B2", "area_percent_of_strongest": null, "kinetic_energy_and_motion": "O 47%, Ag 36%, Sb 17%"}, {"frequency_cm-1": 183, "symmetry": "A1", "area_percent_of_strongest": null, "kinetic_energy_and_motion": "Sb 51%, O 34%, Ag 15%"}, {"frequency_cm-1": 191, "symmetry": "E", "area_percent_of_strongest": null, "kinetic_energy_and_motion": "O 54%, Ag 28%, Sb 18%"}, {"frequency_cm-1": 226, "symmetry": "B2", "area_percent_of_strongest": null, "kinetic_energy_and_motion": "Sb 44%, O 34%, Ag 22%"}, {"frequency_cm-1": 241, "symmetry": "E", "area_percent_of_strongest": null, "kinetic_energy_and_motion": "Sb 71%, O 20%"}, {"frequency_cm-1": 259, "symmetry": "B1", "area_percent_of_strongest": null, "kinetic_energy_and_motion": "O 87%"}, {"frequency_cm-1": 285, "symmetry": "B2", "area_percent_of_strongest": null, "kinetic_energy_and_motion": "Sb 50%, O 39%"}, {"frequency_cm-1": 288, "symmetry": "E", "area_percent_of_strongest": null, "kinetic_energy_and_motion": "O 90%"}, {"frequency_cm-1": 291, "symmetry": "A1", "area_percent_of_strongest": null, "kinetic_energy_and_motion": "O 94%"}, {"frequency_cm-1": 298, "symmetry": "B2", "area_percent_of_strongest": null, "kinetic_energy_and_motion": "O 65%, Sb 26%"}, {"frequency_cm-1": 298, "symmetry": "E", "area_percent_of_strongest": null, "kinetic_energy_and_motion": "O 90%"}, {"frequency_cm-1": 330, "symmetry": "A1", "area_percent_of_strongest": null, "kinetic_energy_and_motion": "O 76%, Sb 23%"}, {"frequency_cm-1": 346, "symmetry": "E", "area_percent_of_strongest": null, "kinetic_energy_and_motion": "O 90%"}, {"frequency_cm-1": 348, "symmetry": "B1", "area_percent_of_strongest": null, "kinetic_energy_and_motion": "O 99%"}, {"frequency_cm-1": 363, "symmetry": "B1", "area_percent_of_strongest": null, "kinetic_energy_and_motion": "O 98%"}, {"frequency_cm-1": 382, "symmetry": "E", "area_percent_of_strongest": null, "kinetic_energy_and_motion": "O 84%"}, {"frequency_cm-1": 411, "symmetry": "A1", "area_percent_of_strongest": null, "kinetic_energy_and_motion": "O 100%"}, {"frequency_cm-1": 426, "symmetry": "E", "area_percent_of_strongest": null, "kinetic_energy_and_motion": "O 92%"}, {"frequency_cm-1": 433, "symmetry": "B2", "area_percent_of_strongest": null, "kinetic_energy_and_motion": "O 82%"}, {"frequency_cm-1": 461, "symmetry": "B1", "area_percent_of_strongest": null, "kinetic_energy_and_motion": "O 93%; stretches Sb–O"}, {"frequency_cm-1": 467, "symmetry": "E", "area_percent_of_strongest": null, "kinetic_energy_and_motion": "O 91%; stretches Sb–O"}, {"frequency_cm-1": 506, "symmetry": "A1", "area_percent_of_strongest": null, "kinetic_energy_and_motion": "O 100%; stretches Sb–O"}, {"frequency_cm-1": 506, "symmetry": "B2", "area_percent_of_strongest": null, "kinetic_energy_and_motion": "O 98%; stretches Sb–O"}, {"frequency_cm-1": 524, "symmetry": "E", "area_percent_of_strongest": null, "kinetic_energy_and_motion": "O 94%; stretches Sb–O"}, {"frequency_cm-1": 543, "symmetry": "B1", "area_percent_of_strongest": null, "kinetic_energy_and_motion": "O 90%; stretches Sb–O"}, {"frequency_cm-1": 551, "symmetry": "E", "area_percent_of_strongest": null, "kinetic_energy_and_motion": "O 92%; stretches Sb–O"}, {"frequency_cm-1": 559, "symmetry": "E", "area_percent_of_strongest": null, "kinetic_energy_and_motion": "O 91%; stretches Sb–O"}, {"frequency_cm-1": 576, "symmetry": "B2", "area_percent_of_strongest": null, "kinetic_energy_and_motion": "O 92%; stretches Sb–O"}, {"frequency_cm-1": 585, "symmetry": "A1", "area_percent_of_strongest": null, "kinetic_energy_and_motion": "O 97%; stretches Sb–O"}, {"frequency_cm-1": 587, "symmetry": "E", "area_percent_of_strongest": null, "kinetic_energy_and_motion": "O 97%; stretches Sb–O"}, {"frequency_cm-1": 602, "symmetry": "B2", "area_percent_of_strongest": null, "kinetic_energy_and_motion": "O 96%; stretches Sb–O"}, {"frequency_cm-1": 624, "symmetry": "B1", "area_percent_of_strongest": null, "kinetic_energy_and_motion": "O 100%; stretches Sb–O"}, {"frequency_cm-1": 627, "symmetry": "A1", "area_percent_of_strongest": null, "kinetic_energy_and_motion": "O 94%; stretches Sb–O"}, {"frequency_cm-1": 632, "symmetry": "E", "area_percent_of_strongest": null, "kinetic_energy_and_motion": "O 96%; stretches Sb–O"}], "optical_modes_by_where_symmetry_allows_them": {"Raman": "10A1 + 10B1 + 14B2", "infrared": "13A2", "Raman and infrared": "23E"}, "mean_electronic_permittivity": 6.06}, "ground_state": {"method": "r²SCAN", "program": "dft", "energy_above_hull_meV_per_atom": 6, "magnetic_order": "none"}, "notes_on_the_results": {"notes": ["In r²SCAN the crystal has almost no gap, so any laser would be in resonance.", "In r²SCAN the least direct gap is only 0.61 eV, under our limit of 0.7 eV, below which a response of third order depends strongly on the gap, and may not be converged. So the lines' areas are unsettled, and nothing that rests on them counts as a value.", "Its lines under 50 cm⁻¹ aren't counted among the strongest, in the shares or in the efficiencies. They lie close to the laser's own line, and their areas go nearly as the inverse square of an unsure frequency. As calculated, and in percent of the strongest line above 50 cm⁻¹, those areas are 96 at 6, 4 at 30, 9 at 30, 5 at 41, 3 at 48 and under 1 at 49 cm⁻¹.", "By the unsettled areas, the line of largest area above 50 cm⁻¹, at 291 cm⁻¹ and of symmetry A1, has an efficiency of 2283 × 10⁻⁹ per cm and steradian, and 22% of the area of all the transverse lines above 50 cm⁻¹. Together, they have 10368 × 10⁻⁹ per cm and steradian.", "The line at 627 cm⁻¹ is 86% as strong as the strongest, so a small error could make them change places.", "In the vibration at 291 cm⁻¹, with the largest move of an atom taken as 0.1 Å, the first-order changes of length include −0.02 to +0.04 Å for Sb–O (1.97 to 2.03 Å long, and changing most at 2.03) and −0.09 to +0.07 Å for Ag–O (2.15 to 2.57 Å long, and changing most at 2.57).", "For the three strongest lines above 50 cm⁻¹ by the unsettled areas, the sites with at least 15% of the kinetic energy are: O1 (54%) and O2 (40%) in the A1 line at 291 cm⁻¹; O1 (88%) in the A1 line at 627 cm⁻¹; Ag2 (53%) and Ag1 (47%) in the A1 line at 56 cm⁻¹. An element's sites are numbered in the structure's order.", "With a least direct gap of only 0.61 eV in r²SCAN, the Raman strengths are rough, and in our test a gap of 1.2 eV gave ZnO the wrong strongest line. They grow fast as a gap narrows, so any error in the gap shows in them, and a laser of 2.33 eV that is near the real gap, or above it, gives other strengths, by resonance.", "An imaginary frequency means that in r²SCAN the crystal would distort along that vibration. Moving the atoms along the vibration at 23i cm⁻¹ would lower the space group to P4_1.", "An imaginary mode, A2 at 23i cm⁻¹, isn't Raman-active, and so isn't among the lines."]}, "run_times": {"this_property": ["r²SCAN DFPT Γ-point phonons, permittivity and Born charges with their ground state (32 atoms, 96 k-points, further k-points of its own for the field's response): 9.0 min on 16 vCPUs (AMD EPYC).", "r²SCAN DFPT Γ-point phonons with their ground state (32 atoms, 360 k-points): 19 min on 16 vCPUs (AMD EPYC).", "r²SCAN DFPT Raman tensors and χ⁽²⁾ with their ground state (32 atoms, 48 k-points, 294-point k-mesh for the density and further k-points of its own for the field's response): 30 min on 16 vCPUs (AMD EPYC).", "Together these used 16 vCPU-hours."]}}